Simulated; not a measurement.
{"formula": "CaCuBi", "space_group": "P6_3/mmc", "property": "Seebeck coefficient against doping and temperature", "of": {"carriers": "electrons"}, "method": {"name": "Boltzmann equation at a constant relaxation time, on r²SCAN's bands with spin–orbit coupling and without rVV10", "program": "The DFT code and BoltzTraP2 26.3.1", "known_error": "In our tests on six undoped semimetals at 300 K, it had the wrong sign in four, and missed the measured coefficients by 9 to 177 μV/K. In later tests with the DFT code on ScAs and WSi₂, whose bands overlap by over 1 eV, it had the right signs, and missed their small coefficients by up to 7 μV/K. Our only test on a doped crystal whose bands overlap by over 0.1 eV in r²SCAN was Cu₃SbSe₄, which is really a semiconductor, and there it missed measured coefficients by up to 340 μV/K. Our checks add no k-points between the lines that a note describes, so a value can occasionally be off by several times what they show, above all where many bands cross near an edge, as in a supercell."}, "notes": ["Each mass is that of one parabolic band with as many electrons and the same conductivity or Seebeck coefficient. Those are of the electrons alone, and count the undoped crystal's own among them.", "The values without an axis are for grains of all orientations side by side.", "While one sign of carrier conducts, the coefficient depends on how the relaxation time changes with energy, and not on its length. The second set of values has scattering in proportion to the density of states, which in doped crystals missed measurements by more, nearly always falling short, and sometimes had the wrong sign. Among undoped semimetals it had the measured sign in CoSi, NbP, NbAs, TaAs and ScAs, but on r²SCAN's bands not in Fe₂VAl.", "Doping only moves the Fermi level in the static crystal's bands, which is crude at 10²¹ per cm³. Phonon drag and polarons are left out, and whether the crystal can be so doped or so heated isn't calculated."], "caution": "Some of these results are doubtful; see the notes after them.", "values": {"net_doping_per_cm3": [1e+18, 1e+19, 1e+20, 1e+21], "seebeck_coefficient_microvolt_per_K": {"300 K": [-40, -41, -46, -44], "600 K": [-51, -54, -71, -83], "900 K": [-51, -54, -75, -112]}, "seebeck_coefficient_with_scattering_by_density_of_states_microvolt_per_K": {"300 K": [50, 46, 19, 27], "600 K": [66, 67, 66, 36], "900 K": [58, 59, 66, 58]}, "seebeck_coefficient_by_axis_microvolt_per_K": {"a": {"300 K": [-42, -43, -48, -40], "600 K": [-53, -56, -71, -74], "900 K": [-50, -53, -72, -100]}, "c": {"300 K": [-19, -20, -29, -92], "600 K": [-31, -35, -66, -164], "900 K": [-60, -64, -101, -195]}}, "conductivity_over_relaxation_time_1e18_per_ohm_m_s": {"300 K": [22, 23, 28, 69], "600 K": [24, 25, 28, 66], "900 K": [28, 28, 31, 64]}, "conductivity_over_relaxation_time_by_axis_1e18_per_ohm_m_s": {"a": {"300 K": [30, 31, 38, 96], "600 K": [33, 34, 39, 89], "900 K": [38, 38, 41, 83]}, "c": {"300 K": [5.6, 5.7, 6.4, 16], "600 K": [6.6, 6.7, 7.2, 21], "900 K": [8.8, 8.9, 9.5, 25]}}, "undoped_seebeck_coefficient_microvolt_per_K": {"300 K": -39, "600 K": -51, "900 K": -51}, "undoped_seebeck_coefficient_with_scattering_by_density_of_states_microvolt_per_K": {"300 K": 50, "600 K": 66, "900 K": 58}, "undoped_seebeck_coefficient_by_axis_microvolt_per_K": {"a": {"300 K": -41, "600 K": -53, "900 K": -50}, "c": {"300 K": -19, "600 K": -31, "900 K": -59}}, "undoped_conductivity_over_relaxation_time_1e18_per_ohm_m_s": {"300 K": 22, "600 K": 24, "900 K": 28}, "undoped_conductivity_over_relaxation_time_by_axis_1e18_per_ohm_m_s": {"a": {"300 K": 30, "600 K": 33, "900 K": 38}, "c": {"300 K": 5.6, "600 K": 6.6, "900 K": 8.8}}, "undoped_carriers_of_each_sign_per_cm3": {"300 K": 9.7e+19, "600 K": 1.2e+20, "900 K": 1.6e+20}, "fermi_level_above_the_conduction_band_bottom_eV": {"300 K": [0.06, 0.06, 0.09, 0.24], "600 K": [0.03, 0.03, 0.07, 0.22], "900 K": [-0.01, -0.01, 0.02, 0.19]}, "conductivity_mass_in_electron_masses": {"300 K": [0.3, 0.3, 0.31, 0.46], "600 K": [0.35, 0.35, 0.36, 0.49], "900 K": [0.43, 0.43, 0.44, 0.54]}, "seebeck_mass_in_electron_masses": {"300 K": [1.1, 1.1, 1.1, 1.8], "600 K": [1.3, 1.3, 1.3, 1.9], "900 K": [1.6, 1.6, 1.6, 2.0]}, "highest_power_factor_over_relaxation_time_1e10_W_per_m_K2_s": {"300 K": 13, "600 K": 46, "900 K": 80}, "doping_at_that_power_factor_per_cm3": {"300 K": 1e+21, "600 K": 1e+21, "900 K": 1e+21}, "seebeck_coefficient_at_that_power_factor_microvolt_per_K": {"300 K": -44, "600 K": -83, "900 K": -112}, "overlap_of_these_bands_eV": 0.39}, "structure": {"cell": {"a": 4.538, "c": 8.198}, "sites": [["Ca", "2a", 0, 0, 0], ["Cu", "2c", "1/3", "2/3", 0.25], ["Bi", "2d", "1/3", "2/3", 0.75]], "relaxed_in": "r²SCAN+rVV10", "starting_structure": "a calculated one from the Materials Project"}, "ground_state": {"method": "r²SCAN+rVV10", "program": "dft", "energy_above_hull_meV_per_atom": 53, "magnetic_order": "none"}, "notes_on_the_results": {"notes": ["The undoped crystal's own electrons and holes change the coefficient by 10 μV/K or more up to 10²⁰ per cm³ at 300 K, up to 10²¹ at 600 K and up to 10²¹ at 900 K, and the second set's often at heavier doping and lower temperature too. Those values hang on the overlap, and on giving electrons and holes the same relaxation time. r²SCAN can close a real gap.", "The bands have an overlap of 0.39 eV, against an overlap of 0.15 eV without spin–orbit coupling. A narrow gap or an overlap can change much with the method, and these results with it.", "Within 0.3 eV of their bottom, the conduction bands have minima at M (3 valleys) and at a point near k = (0.5, 0, 0.38) (6 valleys, 0.22 eV higher). Here k is in the reciprocal axes of the conventional cell. Valleys with a barrier of under 15 meV between them count as one. Where two bands cross, the interpolation can make the crossing look like a valley.", "The sums count the calculated bands' states within 1.2 eV of the band edges, with BoltzTraP2's limit on the Fermi function's argument (fd._FD_XMAX) set to 60. For the second set, our script finds the mean squared velocity at each energy in bins of 0.005 meV, on up to eight randomly shifted k-meshes.", "BoltzTraP2 interpolated the bands from 2,472 k-points that symmetry leaves distinct, and misses further points near the edges by about 1 meV. The crystal's lattice planes lie up to 8.2 Å apart, so each k-point near a band edge was put on a line of 20 across the zone, at right angles to those planes. As a check, the sums were repeated with lines of half as many, and with a Fourier series that is smoother from one line to the next, and on a coarser mesh of the interpolated bands, each time with other random shifts. That changes the given tables of Seebeck coefficients and conductivities by 1% or less, with a coefficient's size taken as at least 86 μV/K and at most 500.", "If the real crystal has a gap, even HSE06 may leave it too narrow or closed, since the structure was relaxed without one, which can move the bonds that set it.", "The undoped values hang on the overlap, and the coefficient above all on the assumption that electrons and holes have the same relaxation time. At 300, 600 and 900 K the two sets disagree even in its sign, so the bands alone don't settle it.", "The highest power factor is sought among the dopings of 10¹⁷ to 10²¹ per cm³ that give the coefficient the carriers' own sign, and leave the Fermi level within 0.5 eV of the overlap. At 300, 600 and 900 K it is still rising at one of those limits. At 300 and 600 K its coefficient is under 100 μV/K in size, so the carriers' own conduction of heat would leave a poor thermoelectric.", "The remaining notes are on the crystal's structure and ground state.", "The ground state's bands, in r²SCAN+rVV10, touch or overlap only slightly, and that functional can close a real gap.", "Spin–orbit coupling takes the ground state's density of states at the Fermi level from 0.03 to 0.06 per eV per atom."]}, "run_times": {"this_property": ["r²SCAN single point, 2 runs (6 atoms): 5 s (75 k-points) and 20 s (726 k-points) on 4 vCPUs (AMD EPYC).", "r²SCAN single point with band energies, 2 runs (6 atoms, 405 k-points): 17 s (bands at 18 k-points) and 36 s (bands at 147 k-points) on 4 vCPUs (AMD EPYC).", "r²SCAN single point with band energies (6 atoms, 405 k-points, bands at 416 k-points): 10 s on 16 vCPUs (AMD EPYC).", "r²SCAN+SOC single point with band energies, 4 runs (6 atoms, 405 k-points): from 12 s (bands at 30 k-points) to 36 s (bands at 246 k-points) on 16 vCPUs (AMD EPYC), summing to 1.8 min.", "r²SCAN+SOC single point with band energies, 8 runs (6 atoms, 405 k-points): from 3.0 min to 4.2 min (both of those: bands at 238 k-points) on 4 vCPUs (Intel Xeon), summing to 26 min.", "BoltzTraP2, band interpolation and Boltzmann transport, 4 runs (6 atoms, 9 bands): from 71 s to 2.8 min (both of those: 2,472 irreducible k-points) on 4 vCPUs (AMD EPYC), summing to 8.6 min.", "BoltzTraP2, band interpolation and search for valleys (6 atoms, 9 bands, 575 irreducible k-points): 23 s on 4 vCPUs (AMD EPYC).", "Together these used 3.0 vCPU-hours."]}}